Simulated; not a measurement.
{"material": "amorphous Ti₀.₉Sr₀.₁O₁.₉ on GaN", "family": "amorphous insulators on GaN and silicon carbide", "design": {"channel": "GaN", "host": "Ti", "guest": "Sr", "share": 0.1, "nitrogen": 0}, "what": "one periodic stack of amorphous Ti₀.₉Sr₀.₁O₁.₉ and GaN(0001), with two interfaces", "formula": "Ga120Sr4Ti34H18N120O81", "method": "Quenched from the melt with the learned potential PET-MAD, and partly relaxed in r²SCAN with the channel's inner planes held. The barriers use this stack's line-up, HSE06 edges for the channel, and dielectric-dependent PBE0 edges for the vibrating glass. The channel is two mirrored halves, whose backs are capped with hydrogen and face each other across a gap.", "check_against_measurements": {"summary": "Barriers for holes were compared with 18 photoemission values from three groups, mostly of simple oxides on GaN. A change of insulator within one group's values was 0.63 eV off, against 1.03 eV for predicting no change, but among the metal oxides alone it was hardly better than predicting no change. Barriers for electrons failed the same check (1.6 eV off, no better than no change), and oxynitrides, the interface's own dipole and the other properties are unchecked.", "properties": {"barrier for holes": {"bar": "missed, with an error in a change of 0.63 eV, where 0.5 was allowed and predicting no change gives 1.03", "least_change_taken_as_resolved": "0.65 eV"}}, "failed": {"barrier for electrons": "an error in a change of 1.63 eV, against a bar of 0.50 and 1.60 for predicting no change"}}, "known_limit": "Against 12 measured cases on GaN and SiC, ten of this method's conduction edges were within about 0.8 eV, as often high as low. MgO's was about 3 eV too low, and that of an oxide of Al and Ti 1.5 eV too high. So a change in the barrier for electrons between insulators was no better than predicting none.", "caveats": ["By our own rule, a cell is partly crystallised if its cations' strongest Bragg peak is over half a perfect crystal's. Glassy ones have 0.15 to 0.4 of it, and some lie between.", "The hybrid's gaps of these glasses can miss those of real films by about 2 eV either way. Silica's is 9.9 eV against a measured 8.9 (Afanas'ev and Stesmans, 2000), and MgO's barriers on GaN are 2.3 eV for holes and 0.1 for electrons, against a measured 1.2 and 2.8 (Supardan and colleagues, 2019)."], "against_photoemission": "This very pair wasn't compared. In the check's TiO₂ on GaN, the insulator's conduction edge over the channel's valence edge is 0.53 eV above one group's measured value, and the barrier for holes is 0.34 eV above one group's measured value. This design may miss by another amount.", "quench_ps": 13.8, "partly_crystallised": false, "strongest_bragg_peak_of_the_cations": 0.233, "barriers_ev": {"electrons": 0.344, "holes": 1.125}, "r2scan_gap_at_one_k_point_ev": 2.252, "largest_force_left_ev_angstrom": 0.094, "structure_from_learned_potential": {"lattice_angstrom": [[9.567, 5.524, 0.0], [-9.567, 5.524, 0.0], [0.0, 0.0, 47.386]], "sites_fractional": [["Ga", 0.0014, 0.5012, 0.5923], ["Ga", 0.168, 0.8342, 0.5912], ["Ga", 0.0029, 0.9973, 0.5915], ["Ga", 0.1636, 0.3335, 0.5936], ["Ga", 0.3323, 0.6668, 0.5908], ["Ga", 0.3353, 0.1685, 0.5923], ["Ga", 0.4985, 0.4974, 0.5913], ["Ga", 0.6738, 0.8404, 0.5915], ["Ga", 0.5047, 0.0042, 0.5942], ["Ga", 0.6659, 0.3353, 0.5885], ["Ga", 0.8321, 0.6636, 0.594], ["Ga", 0.8376, 0.1748, 0.5906], ["N", 0.1667, 0.6678, 0.5779], ["N", 0.3369, 0.0016, 0.5794], ["N", 0.1676, 0.1682, 0.5795], ["N", 0.3313, 0.4987, 0.579], ["N", 0.5024, 0.8358, 0.5797], ["N", 0.4979, 0.3332, 0.5768], ["N", 0.6673, 0.6679, 0.5795], ["N", 0.8401, 0.0073, 0.5784], ["N", 0.667, 0.1666, 0.5775], ["N", 0.8361, 0.5018, 0.5784], ["N", 0.9982, 0.8285, 0.5784], ["N", 0.0039, 0.3386, 0.5775], ["Ga", 0.1662, 0.6665, 0.5371], ["Ga", 0.3345, 0.0005, 0.5378], ["Ga", 0.1669, 0.1674, 0.5379], ["Ga", 0.3325, 0.4992, 0.5376], ["Ga", 0.5005, 0.8343, 0.5378], ["Ga", 0.4991, 0.333, 0.5365], ["Ga", 0.6672, 0.6666, 0.5378], ["Ga", 0.8346, 0.0014, 0.5372], ["Ga", 0.6663, 0.1658, 0.5369], ["Ga", 0.8346, 0.501, 0.5373], ["Ga", 0.9993, 0.832, 0.5374], ["Ga", 0.0009, 0.3344, 0.537], ["N", 0.0, 0.5, 0.5238], ["N", 0.1667, 0.8333, 0.5238], ["N", 0.0, 0.0, 0.5238], ["N", 0.1667, 0.3333, 0.5238], ["N", 0.3333, 0.6667, 0.5238], ["N", 0.3333, 0.1667, 0.5238], ["N", 0.5, 0.5, 0.5238], ["N", 0.6667, 0.8333, 0.5238], ["N", 0.5, 0.0, 0.5238], ["N", 0.6667, 0.3333, 0.5238], ["N", 0.8333, 0.6667, 0.5238], ["N", 0.8333, 0.1667, 0.5238], ["Ga", 0.0, 0.5, 0.4825], ["Ga", 0.1667, 0.8333, 0.4825], ["Ga", 0.0, 0.0, 0.4825], ["Ga", 0.1667, 0.3333, 0.4825], ["Ga", 0.3333, 0.6667, 0.4825], ["Ga", 0.3333, 0.1667, 0.4825], ["Ga", 0.5, 0.5, 0.4825], ["Ga", 0.6667, 0.8333, 0.4825], ["Ga", 0.5, 0.0, 0.4825], ["Ga", 0.6667, 0.3333, 0.4825], ["Ga", 0.8333, 0.6667, 0.4825], ["Ga", 0.8333, 0.1667, 0.4825], ["N", 0.1667, 0.6667, 0.469], ["N", 0.3333, 1.0, 0.469], ["N", 0.1667, 0.1667, 0.469], ["N", 0.3333, 0.5, 0.469], ["N", 0.5, 0.8333, 0.469], ["N", 0.5, 0.3333, 0.469], ["N", 0.6667, 0.6667, 0.469], ["N", 0.8333, 1.0, 0.469], ["N", 0.6667, 0.1667, 0.469], ["N", 0.8333, 0.5, 0.469], ["N", 0.0, 0.8333, 0.469], ["N", 1.0, 0.3333, 0.469], ["Ga", 0.1667, 0.6667, 0.4277], ["Ga", 0.3333, 1.0, 0.4277], ["Ga", 0.1667, 0.1667, 0.4277], ["Ga", 0.3333, 0.5, 0.4277], ["Ga", 0.5, 0.8333, 0.4277], ["Ga", 0.5, 0.3333, 0.4277], ["Ga", 0.6667, 0.6667, 0.4277], ["Ga", 0.8333, 1.0, 0.4277], ["Ga", 0.6667, 0.1667, 0.4277], ["Ga", 0.8333, 0.5, 0.4277], ["Ga", 0.0, 0.8333, 0.4277], ["Ga", 1.0, 0.3333, 0.4277], ["N", 0.0, 0.5, 0.4142], ["N", 0.1667, 0.8333, 0.4142], ["N", 0.0, 0.0, 0.4142], ["N", 0.1667, 0.3333, 0.4142], ["N", 0.3333, 0.6667, 0.4142], ["N", 0.3333, 0.1667, 0.4142], ["N", 0.5, 0.5, 0.4142], ["N", 0.6667, 0.8333, 0.4142], ["N", 0.5, 0.0, 0.4142], ["N", 0.6667, 0.3333, 0.4142], ["N", 0.8333, 0.6667, 0.4142], ["N", 0.8333, 0.1667, 0.4142], ["Ga", 0.0, 0.5, 0.3729], ["Ga", 0.1667, 0.8333, 0.3729], ["Ga", 0.0, 0.0, 0.3729], ["Ga", 0.1667, 0.3333, 0.3729], ["Ga", 0.3333, 0.6667, 0.3729], ["Ga", 0.3333, 0.1667, 0.3729], ["Ga", 0.5, 0.5, 0.3729], ["Ga", 0.6667, 0.8333, 0.3729], ["Ga", 0.5, 0.0, 0.3729], ["Ga", 0.6667, 0.3333, 0.3729], ["Ga", 0.8333, 0.6667, 0.3729], ["Ga", 0.8333, 0.1667, 0.3729], ["N", 0.1667, 0.6667, 0.3594], ["N", 0.3333, 1.0, 0.3594], ["N", 0.1667, 0.1667, 0.3594], ["N", 0.3333, 0.5, 0.3594], ["N", 0.5, 0.8333, 0.3594], ["N", 0.5, 0.3333, 0.3594], ["N", 0.6667, 0.6667, 0.3594], ["N", 0.8333, 1.0, 0.3594], ["N", 0.6667, 0.1667, 0.3594], ["N", 0.8333, 0.5, 0.3594], ["N", 0.0, 0.8333, 0.3594], ["N", 1.0, 0.3333, 0.3594], ["H", 0.3333, 1.0, 0.3378], ["H", 0.1667, 0.1667, 0.3378], ["H", 0.3333, 0.5, 0.3378], ["H", 0.5, 0.8333, 0.3378], ["H", 0.6667, 0.6667, 0.3378], ["H", 0.6667, 0.1667, 0.3378], ["H", 0.8333, 0.5, 0.3378], ["H", 0.0, 0.8333, 0.3378], ["H", 1.0, 0.3333, 0.3378], ["Ga", 0.9937, 0.4967, 0.0025], ["Ga", 0.1607, 0.832, 0.0005], ["Ga", 0.9971, 0.0011, 0.0004], ["Ga", 0.157, 0.3306, 0.9977], ["Ga", 0.3262, 0.6641, 0.0005], ["Ga", 0.3267, 0.166, 0.9989], ["Ga", 0.4935, 0.5001, 0.9976], ["Ga", 0.6644, 0.8345, 0.001], ["Ga", 0.4945, 0.9957, 0.0012], ["Ga", 0.6587, 0.3282, 0.0018], ["Ga", 0.8289, 0.666, 0.9995], ["Ga", 0.8274, 0.1658, 0.0009], ["N", 0.1623, 0.6653, 0.0143], ["N", 0.3271, 0.9981, 0.0136], ["N", 0.1624, 0.1685, 0.0127], ["N", 0.3259, 0.4964, 0.0121], ["N", 0.4944, 0.8283, 0.0135], ["N", 0.4927, 0.3354, 0.0133], ["N", 0.6603, 0.6639, 0.013], ["N", 0.8305, 0.0013, 0.0143], ["N", 0.6609, 0.1626, 0.0149], ["N", 0.8267, 0.4991, 0.0135], ["N", 0.9949, 0.832, 0.0138], ["N", 0.9951, 0.331, 0.0145], ["Ga", 0.1667, 0.6669, 0.0551], ["Ga", 0.3325, 0.0002, 0.0546], ["Ga", 0.1665, 0.1674, 0.0541], ["Ga", 0.3324, 0.4989, 0.0539], ["Ga", 0.4995, 0.8327, 0.0549], ["Ga", 0.4984, 0.3339, 0.0543], ["Ga", 0.6655, 0.6656, 0.0543], ["Ga", 0.8334, 0.0005, 0.055], ["Ga", 0.6664, 0.1661, 0.0553], ["Ga", 0.8323, 0.5002, 0.0549], ["Ga", 0.9993, 0.8331, 0.0547], ["Ga", 0.0, 0.3326, 0.055], ["N", 0.0, 0.5, 0.0683], ["N", 0.1667, 0.8333, 0.0683], ["N", 0.0, 0.0, 0.0683], ["N", 0.1667, 0.3333, 0.0683], ["N", 0.3333, 0.6667, 0.0683], ["N", 0.3333, 0.1667, 0.0683], ["N", 0.5, 0.5, 0.0683], ["N", 0.6667, 0.8333, 0.0683], ["N", 0.5, 0.0, 0.0683], ["N", 0.6667, 0.3333, 0.0683], ["N", 0.8333, 0.6667, 0.0683], ["N", 0.8333, 0.1667, 0.0683], ["Ga", 0.0, 0.5, 0.1096], ["Ga", 0.1667, 0.8333, 0.1096], ["Ga", 0.0, 0.0, 0.1096], ["Ga", 0.1667, 0.3333, 0.1096], ["Ga", 0.3333, 0.6667, 0.1096], ["Ga", 0.3333, 0.1667, 0.1096], ["Ga", 0.5, 0.5, 0.1096], ["Ga", 0.6667, 0.8333, 0.1096], ["Ga", 0.5, 0.0, 0.1096], ["Ga", 0.6667, 0.3333, 0.1096], ["Ga", 0.8333, 0.6667, 0.1096], ["Ga", 0.8333, 0.1667, 0.1096], ["N", 0.1667, 0.6667, 0.1231], ["N", 0.3333, 1.0, 0.1231], ["N", 0.1667, 0.1667, 0.1231], ["N", 0.3333, 0.5, 0.1231], ["N", 0.5, 0.8333, 0.1231], ["N", 0.5, 0.3333, 0.1231], ["N", 0.6667, 0.6667, 0.1231], ["N", 0.8333, 1.0, 0.1231], ["N", 0.6667, 0.1667, 0.1231], ["N", 0.8333, 0.5, 0.1231], ["N", 0.0, 0.8333, 0.1231], ["N", 1.0, 0.3333, 0.1231], ["Ga", 0.1667, 0.6667, 0.1644], ["Ga", 0.3333, 1.0, 0.1644], ["Ga", 0.1667, 0.1667, 0.1644], ["Ga", 0.3333, 0.5, 0.1644], ["Ga", 0.5, 0.8333, 0.1644], ["Ga", 0.5, 0.3333, 0.1644], ["Ga", 0.6667, 0.6667, 0.1644], ["Ga", 0.8333, 1.0, 0.1644], ["Ga", 0.6667, 0.1667, 0.1644], ["Ga", 0.8333, 0.5, 0.1644], ["Ga", 0.0, 0.8333, 0.1644], ["Ga", 1.0, 0.3333, 0.1644], ["N", 0.0, 0.5, 0.1779], ["N", 0.1667, 0.8333, 0.1779], ["N", 0.0, 0.0, 0.1779], ["N", 0.1667, 0.3333, 0.1779], ["N", 0.3333, 0.6667, 0.1779], ["N", 0.3333, 0.1667, 0.1779], ["N", 0.5, 0.5, 0.1779], ["N", 0.6667, 0.8333, 0.1779], ["N", 0.5, 0.0, 0.1779], ["N", 0.6667, 0.3333, 0.1779], ["N", 0.8333, 0.6667, 0.1779], ["N", 0.8333, 0.1667, 0.1779], ["Ga", 0.0, 0.5, 0.2192], ["Ga", 0.1667, 0.8333, 0.2192], ["Ga", 0.0, 0.0, 0.2192], ["Ga", 0.1667, 0.3333, 0.2192], ["Ga", 0.3333, 0.6667, 0.2192], ["Ga", 0.3333, 0.1667, 0.2192], ["Ga", 0.5, 0.5, 0.2192], ["Ga", 0.6667, 0.8333, 0.2192], ["Ga", 0.5, 0.0, 0.2192], ["Ga", 0.6667, 0.3333, 0.2192], ["Ga", 0.8333, 0.6667, 0.2192], ["Ga", 0.8333, 0.1667, 0.2192], ["N", 0.1667, 0.6667, 0.2327], ["N", 0.3333, 1.0, 0.2327], ["N", 0.1667, 0.1667, 0.2327], ["N", 0.3333, 0.5, 0.2327], ["N", 0.5, 0.8333, 0.2327], ["N", 0.5, 0.3333, 0.2327], ["N", 0.6667, 0.6667, 0.2327], ["N", 0.8333, 1.0, 0.2327], ["N", 0.6667, 0.1667, 0.2327], ["N", 0.8333, 0.5, 0.2327], ["N", 0.0, 0.8333, 0.2327], ["N", 1.0, 0.3333, 0.2327], ["H", 0.3333, 1.0, 0.2543], ["H", 0.1667, 0.1667, 0.2543], ["H", 0.3333, 0.5, 0.2543], ["H", 0.5, 0.8333, 0.2543], ["H", 0.6667, 0.6667, 0.2543], ["H", 0.6667, 0.1667, 0.2543], ["H", 0.8333, 0.5, 0.2543], ["H", 0.0, 0.8333, 0.2543], ["H", 1.0, 0.3333, 0.2543], ["O", 0.8435, 0.2296, 0.6282], ["O", 0.5932, 0.6022, 0.7373], ["O", 0.8682, 0.8891, 0.7741], ["Ti", 0.191, 0.6799, 0.6515], ["O", 0.495, 0.9949, 0.9626], ["O", 0.8691, 0.228, 0.9073], ["Ti", 0.0092, 0.3592, 0.6541], ["Ti", 0.48, 0.1425, 0.9481], ["O", 0.3744, 0.5794, 0.705], ["Ti", 0.1802, 0.1794, 0.699], ["O", 0.2461, 0.8603, 0.783], ["O", 0.8155, 0.6777, 0.9601], ["Ti", 0.6663, 0.1354, 0.8195], ["Ti", 0.1801, 0.4462, 0.7122], ["O", 0.5058, 0.0065, 0.8398], ["O", 0.629, 0.4295, 0.7803], ["O", 0.7514, 0.3073, 0.7427], ["Ti", 0.8337, 0.8439, 0.9467], ["Ti", 0.4092, 0.976, 0.695], ["Ti", 0.8774, 0.3601, 0.8833], ["O", 0.3402, 0.1738, 0.6314], ["O", 0.597, 0.5525, 0.8901], ["O", 0.8091, 0.0535, 0.6758], ["Sr", 0.6558, 0.011, 0.9251], ["O", 0.0849, 0.5594, 0.8019], ["Ti", 0.1904, 0.5877, 0.8864], ["O", 0.1373, 0.7893, 0.9623], ["O", 0.1225, 0.3317, 0.959], ["O", 0.7104, 0.8702, 0.6295], ["O", 0.0367, 0.4722, 0.8596], ["O", 0.091, 0.2842, 0.6905], ["Ti", 0.6568, 0.7359, 0.8864], ["O", 0.051, 0.0366, 0.6772], ["Ti", 0.6793, 0.7623, 0.7563], ["O", 0.3954, 0.7375, 0.8059], ["O", 0.8359, 0.527, 0.8304], ["O", 0.133, 0.5236, 0.6787], ["O", 0.5484, 0.847, 0.697], ["O", 0.8286, 0.3002, 0.6765], ["O", 0.8241, 0.1176, 0.7405], ["O", 0.3176, 0.6657, 0.6299], ["O", 0.7731, 0.4475, 0.8864], ["O", 0.3154, 0.7085, 0.8606], ["O", 0.6316, 0.3018, 0.9641], ["Ti", 0.5843, 0.2832, 0.7591], ["Ti", 0.9052, 0.2853, 0.7593], ["Ti", 0.9355, 0.0278, 0.749], ["O", 0.2771, 0.029, 0.6857], ["O", 0.0202, 0.7667, 0.6739], ["O", 0.0025, 0.958, 0.6297], ["Ti", 0.8573, 0.9426, 0.6548], ["O", 0.8038, 0.8597, 0.9089], ["Sr", 0.6678, 0.4691, 0.9303], ["O", 0.7933, 0.7209, 0.8596], ["O", 0.3316, 0.158, 0.9606], ["O", 0.6316, 0.6839, 0.7937], ["O", 0.7173, 0.0209, 0.8099], ["O", 0.8138, 0.5136, 0.6953], ["O", 0.6895, 0.8553, 0.9625], ["O", 0.0367, 0.4121, 0.7369], ["Ti", 0.7176, 0.331, 0.7022], ["Ti", 0.4641, 0.8251, 0.8398], ["O", 0.0399, 0.207, 0.7714], ["O", 0.3186, 0.8126, 0.6745], ["Ti", 0.4167, 0.7503, 0.7275], ["O", 0.5923, 0.5231, 0.6801], ["O", 0.2673, 0.6291, 0.7505], ["O", 0.6048, 0.0965, 0.7062], ["O", 0.8138, 0.6279, 0.6324], ["Sr", 0.5159, 0.6836, 0.6588], ["O", 0.3529, 0.3052, 0.6825], ["Ti", 0.3339, 0.0497, 0.7848], ["O", 0.8312, 0.1889, 0.9622], ["Ti", 0.9325, 0.4438, 0.8238], ["O", 0.1773, 0.831, 0.6304], ["O", 0.5578, 0.4633, 0.8353], ["O", 0.6414, 0.3272, 0.627], ["O", 0.7838, 0.7872, 0.6753], ["O", 0.35, 0.3922, 0.7862], ["O", 0.994, 0.4903, 0.9633], ["Ti", 0.8212, 0.6435, 0.6696], ["O", 0.5554, 0.8247, 0.7532], ["O", 0.0215, 0.4849, 0.9132], ["O", 0.528, 0.7406, 0.914], ["O", 0.3616, 0.886, 0.7275], ["O", 0.5616, 0.351, 0.7238], ["Ti", 0.9745, 0.3266, 0.9424], ["O", 0.481, 0.52, 0.9577], ["Ti", 0.4861, 0.4602, 0.7109], ["Ti", 0.132, 0.9339, 0.659], ["O", 0.8421, 0.3035, 0.795], ["O", 0.2715, 0.3432, 0.7301], ["O", 0.276, 0.508, 0.9064], ["O", 0.5348, 0.1451, 0.7905], ["O", 0.3751, 0.1672, 0.7548], ["Ti", 0.4699, 0.324, 0.6509], ["O", 0.5712, 0.251, 0.6741], ["O", 0.1176, 0.3231, 0.6318], ["O", 0.4791, 0.4684, 0.6297], ["O", 0.0249, 0.5142, 0.6318], ["O", 0.7912, 0.895, 0.7257], ["Ti", 0.7092, 0.0026, 0.7076], ["O", 0.7939, 0.2657, 0.8482], ["O", 0.2158, 0.7312, 0.9095], ["O", 0.2118, 0.1039, 0.7956], ["O", 0.3042, 0.6537, 0.9599], ["O", 0.1092, 0.0801, 0.7343], ["O", 0.5477, 0.0368, 0.6329], ["Sr", 0.817, 0.8816, 0.823], ["Ti", 0.2429, 0.6924, 0.7849], ["Ti", 0.7143, 0.5353, 0.8588], ["O", 0.5378, 0.1612, 0.9139], ["Ti", 0.225, 0.2359, 0.7675], ["O", 0.9831, 0.9845, 0.9619], ["Ti", 0.1414, 0.6557, 0.9435], ["Ti", 0.4022, 0.5966, 0.9348], ["O", 0.6115, 0.8152, 0.8564], ["Ti", 0.6774, 0.2049, 0.6467], ["Ti", 0.5318, 0.4965, 0.7996]]}, "structure_after_r2scan": {"lattice_angstrom": [[9.567, 5.524, 0.0], [-9.567, 5.524, 0.0], [0.0, 0.0, 47.386]], "sites_fractional": [["Ga", 0.0035, 0.5025, 0.5921], ["Ga", 0.174, 0.8367, 0.5901], ["Ga", 0.0068, 0.9997, 0.5906], ["Ga", 0.1656, 0.3339, 0.5936], ["Ga", 0.3328, 0.6658, 0.5901], ["Ga", 0.3373, 0.1683, 0.5934], ["Ga", 0.5002, 0.497, 0.5906], ["Ga", 0.6771, 0.8395, 0.5922], ["Ga", 0.5065, 0.0039, 0.5944], ["Ga", 0.6661, 0.3328, 0.5904], ["Ga", 0.8367, 0.6642, 0.5932], ["Ga", 0.8378, 0.1757, 0.5917], ["N", 0.1674, 0.6677, 0.5773], ["N", 0.342, 0.0056, 0.5787], ["N", 0.1719, 0.1703, 0.5793], ["N", 0.3331, 0.4979, 0.5785], ["N", 0.5058, 0.8361, 0.58], ["N", 0.4997, 0.3317, 0.5775], ["N", 0.6701, 0.6677, 0.5794], ["N", 0.8414, 0.008, 0.579], ["N", 0.6688, 0.167, 0.5779], ["N", 0.8354, 0.4987, 0.5787], ["N", 0.0024, 0.8302, 0.578], ["N", 0.0043, 0.3381, 0.5779], ["Ga", 0.166, 0.6664, 0.5367], ["Ga", 0.3356, 0.0018, 0.5376], ["Ga", 0.1682, 0.1682, 0.5378], ["Ga", 0.3325, 0.4988, 0.5374], ["Ga", 0.5012, 0.8347, 0.538], ["Ga", 0.4994, 0.3324, 0.5369], ["Ga", 0.6675, 0.6668, 0.5377], ["Ga", 0.8345, 0.0018, 0.5375], ["Ga", 0.6665, 0.1662, 0.5373], ["Ga", 0.834, 0.5, 0.5375], ["Ga", 0.9999, 0.8322, 0.5371], ["Ga", 0.0008, 0.3342, 0.5373], ["N", 0.0, 0.5, 0.5238], ["N", 0.1667, 0.8333, 0.5238], ["N", 0.0, 0.0, 0.5238], ["N", 0.1667, 0.3333, 0.5238], ["N", 0.3333, 0.6667, 0.5238], ["N", 0.3333, 0.1667, 0.5238], ["N", 0.5, 0.5, 0.5238], ["N", 0.6667, 0.8333, 0.5238], ["N", 0.5, 0.0, 0.5238], ["N", 0.6667, 0.3333, 0.5238], ["N", 0.8333, 0.6667, 0.5238], ["N", 0.8333, 0.1667, 0.5238], ["Ga", 0.0, 0.5, 0.4825], ["Ga", 0.1667, 0.8333, 0.4825], ["Ga", 0.0, 0.0, 0.4825], ["Ga", 0.1667, 0.3333, 0.4825], ["Ga", 0.3333, 0.6667, 0.4825], ["Ga", 0.3333, 0.1667, 0.4825], ["Ga", 0.5, 0.5, 0.4825], ["Ga", 0.6667, 0.8333, 0.4825], ["Ga", 0.5, 0.0, 0.4825], ["Ga", 0.6667, 0.3333, 0.4825], ["Ga", 0.8333, 0.6667, 0.4825], ["Ga", 0.8333, 0.1667, 0.4825], ["N", 0.1667, 0.6667, 0.469], ["N", 0.3333, 1.0, 0.469], ["N", 0.1667, 0.1667, 0.469], ["N", 0.3333, 0.5, 0.469], ["N", 0.5, 0.8333, 0.469], ["N", 0.5, 0.3333, 0.469], ["N", 0.6667, 0.6667, 0.469], ["N", 0.8333, 1.0, 0.469], ["N", 0.6667, 0.1667, 0.469], ["N", 0.8333, 0.5, 0.469], ["N", 0.0, 0.8333, 0.469], ["N", 1.0, 0.3333, 0.469], ["Ga", 0.1667, 0.6667, 0.4277], ["Ga", 0.3333, 1.0, 0.4277], ["Ga", 0.1667, 0.1667, 0.4277], ["Ga", 0.3333, 0.5, 0.4277], ["Ga", 0.5, 0.8333, 0.4277], ["Ga", 0.5, 0.3333, 0.4277], ["Ga", 0.6667, 0.6667, 0.4277], ["Ga", 0.8333, 1.0, 0.4277], ["Ga", 0.6667, 0.1667, 0.4277], ["Ga", 0.8333, 0.5, 0.4277], ["Ga", 0.0, 0.8333, 0.4277], ["Ga", 1.0, 0.3333, 0.4277], ["N", 0.0, 0.5, 0.4142], ["N", 0.1667, 0.8333, 0.4142], ["N", 0.0, 0.0, 0.4142], ["N", 0.1667, 0.3333, 0.4142], ["N", 0.3333, 0.6667, 0.4142], ["N", 0.3333, 0.1667, 0.4142], ["N", 0.5, 0.5, 0.4142], ["N", 0.6667, 0.8333, 0.4142], ["N", 0.5, 0.0, 0.4142], ["N", 0.6667, 0.3333, 0.4142], ["N", 0.8333, 0.6667, 0.4142], ["N", 0.8333, 0.1667, 0.4142], ["Ga", 0.0, 0.5, 0.3729], ["Ga", 0.1667, 0.8333, 0.3729], ["Ga", 0.0, 0.0, 0.3729], ["Ga", 0.1667, 0.3333, 0.3729], ["Ga", 0.3333, 0.6667, 0.3729], ["Ga", 0.3333, 0.1667, 0.3729], ["Ga", 0.5, 0.5, 0.3729], ["Ga", 0.6667, 0.8333, 0.3729], ["Ga", 0.5, 0.0, 0.3729], ["Ga", 0.6667, 0.3333, 0.3729], ["Ga", 0.8333, 0.6667, 0.3729], ["Ga", 0.8333, 0.1667, 0.3729], ["N", 0.1667, 0.6667, 0.3594], ["N", 0.3333, 1.0, 0.3594], ["N", 0.1667, 0.1667, 0.3594], ["N", 0.3333, 0.5, 0.3594], ["N", 0.5, 0.8333, 0.3594], ["N", 0.5, 0.3333, 0.3594], ["N", 0.6667, 0.6667, 0.3594], ["N", 0.8333, 1.0, 0.3594], ["N", 0.6667, 0.1667, 0.3594], ["N", 0.8333, 0.5, 0.3594], ["N", 0.0, 0.8333, 0.3594], ["N", 1.0, 0.3333, 0.3594], ["H", 0.3333, 1.0, 0.3378], ["H", 0.1667, 0.1667, 0.3378], ["H", 0.3333, 0.5, 0.3378], ["H", 0.5, 0.8333, 0.3378], ["H", 0.6667, 0.6667, 0.3378], ["H", 0.6667, 0.1667, 0.3378], ["H", 0.8333, 0.5, 0.3378], ["H", 0.0, 0.8333, 0.3378], ["H", 1.0, 0.3333, 0.3378], ["Ga", 0.996, 0.4974, 0.0022], ["Ga", 0.1628, 0.8318, 0.0003], ["Ga", 0.9993, 0.0011, 0.0008], ["Ga", 0.1598, 0.331, 0.9981], ["Ga", 0.3291, 0.6644, 0.0006], ["Ga", 0.3292, 0.1665, 0.9988], ["Ga", 0.4962, 0.5008, 0.9978], ["Ga", 0.6675, 0.8353, 0.0009], ["Ga", 0.4972, 0.9963, 0.0009], ["Ga", 0.6603, 0.3284, 0.0022], ["Ga", 0.8306, 0.666, 0.9995], ["Ga", 0.83, 0.1669, 0.0009], ["N", 0.1648, 0.6654, 0.0142], ["N", 0.3296, 0.9983, 0.0134], ["N", 0.1649, 0.1687, 0.0128], ["N", 0.3286, 0.497, 0.0122], ["N", 0.4971, 0.8292, 0.0134], ["N", 0.4946, 0.3358, 0.0134], ["N", 0.6629, 0.6648, 0.0131], ["N", 0.8329, 0.0022, 0.0143], ["N", 0.6632, 0.1629, 0.0149], ["N", 0.8292, 0.4994, 0.0133], ["N", 0.9969, 0.8316, 0.0137], ["N", 0.9977, 0.3322, 0.0145], ["Ga", 0.1669, 0.6669, 0.0551], ["Ga", 0.3328, 0.0001, 0.0545], ["Ga", 0.1669, 0.1675, 0.0542], ["Ga", 0.3328, 0.4989, 0.054], ["Ga", 0.4998, 0.8329, 0.0548], ["Ga", 0.4985, 0.334, 0.0544], ["Ga", 0.6658, 0.6657, 0.0543], ["Ga", 0.8336, 0.0007, 0.055], ["Ga", 0.6666, 0.166, 0.0553], ["Ga", 0.8327, 0.5004, 0.0548], ["Ga", 0.9996, 0.8329, 0.0547], ["Ga", 0.0002, 0.3328, 0.055], ["N", 0.0, 0.5, 0.0683], ["N", 0.1667, 0.8333, 0.0683], ["N", 0.0, 0.0, 0.0683], ["N", 0.1667, 0.3333, 0.0683], ["N", 0.3333, 0.6667, 0.0683], ["N", 0.3333, 0.1667, 0.0683], ["N", 0.5, 0.5, 0.0683], ["N", 0.6667, 0.8333, 0.0683], ["N", 0.5, 0.0, 0.0683], ["N", 0.6667, 0.3333, 0.0683], ["N", 0.8333, 0.6667, 0.0683], ["N", 0.8333, 0.1667, 0.0683], ["Ga", 0.0, 0.5, 0.1096], ["Ga", 0.1667, 0.8333, 0.1096], ["Ga", 0.0, 0.0, 0.1096], ["Ga", 0.1667, 0.3333, 0.1096], ["Ga", 0.3333, 0.6667, 0.1096], ["Ga", 0.3333, 0.1667, 0.1096], ["Ga", 0.5, 0.5, 0.1096], ["Ga", 0.6667, 0.8333, 0.1096], ["Ga", 0.5, 0.0, 0.1096], ["Ga", 0.6667, 0.3333, 0.1096], ["Ga", 0.8333, 0.6667, 0.1096], ["Ga", 0.8333, 0.1667, 0.1096], ["N", 0.1667, 0.6667, 0.1231], ["N", 0.3333, 1.0, 0.1231], ["N", 0.1667, 0.1667, 0.1231], ["N", 0.3333, 0.5, 0.1231], ["N", 0.5, 0.8333, 0.1231], ["N", 0.5, 0.3333, 0.1231], ["N", 0.6667, 0.6667, 0.1231], ["N", 0.8333, 1.0, 0.1231], ["N", 0.6667, 0.1667, 0.1231], ["N", 0.8333, 0.5, 0.1231], ["N", 0.0, 0.8333, 0.1231], ["N", 1.0, 0.3333, 0.1231], ["Ga", 0.1667, 0.6667, 0.1644], ["Ga", 0.3333, 1.0, 0.1644], ["Ga", 0.1667, 0.1667, 0.1644], ["Ga", 0.3333, 0.5, 0.1644], ["Ga", 0.5, 0.8333, 0.1644], ["Ga", 0.5, 0.3333, 0.1644], ["Ga", 0.6667, 0.6667, 0.1644], ["Ga", 0.8333, 1.0, 0.1644], ["Ga", 0.6667, 0.1667, 0.1644], ["Ga", 0.8333, 0.5, 0.1644], ["Ga", 0.0, 0.8333, 0.1644], ["Ga", 1.0, 0.3333, 0.1644], ["N", 0.0, 0.5, 0.1779], ["N", 0.1667, 0.8333, 0.1779], ["N", 0.0, 0.0, 0.1779], ["N", 0.1667, 0.3333, 0.1779], ["N", 0.3333, 0.6667, 0.1779], ["N", 0.3333, 0.1667, 0.1779], ["N", 0.5, 0.5, 0.1779], ["N", 0.6667, 0.8333, 0.1779], ["N", 0.5, 0.0, 0.1779], ["N", 0.6667, 0.3333, 0.1779], ["N", 0.8333, 0.6667, 0.1779], ["N", 0.8333, 0.1667, 0.1779], ["Ga", 0.0, 0.5, 0.2192], ["Ga", 0.1667, 0.8333, 0.2192], ["Ga", 0.0, 0.0, 0.2192], ["Ga", 0.1667, 0.3333, 0.2192], ["Ga", 0.3333, 0.6667, 0.2192], ["Ga", 0.3333, 0.1667, 0.2192], ["Ga", 0.5, 0.5, 0.2192], ["Ga", 0.6667, 0.8333, 0.2192], ["Ga", 0.5, 0.0, 0.2192], ["Ga", 0.6667, 0.3333, 0.2192], ["Ga", 0.8333, 0.6667, 0.2192], ["Ga", 0.8333, 0.1667, 0.2192], ["N", 0.1667, 0.6667, 0.2327], ["N", 0.3333, 1.0, 0.2327], ["N", 0.1667, 0.1667, 0.2327], ["N", 0.3333, 0.5, 0.2327], ["N", 0.5, 0.8333, 0.2327], ["N", 0.5, 0.3333, 0.2327], ["N", 0.6667, 0.6667, 0.2327], ["N", 0.8333, 1.0, 0.2327], ["N", 0.6667, 0.1667, 0.2327], ["N", 0.8333, 0.5, 0.2327], ["N", 0.0, 0.8333, 0.2327], ["N", 1.0, 0.3333, 0.2327], ["H", 0.3333, 1.0, 0.2543], ["H", 0.1667, 0.1667, 0.2543], ["H", 0.3333, 0.5, 0.2543], ["H", 0.5, 0.8333, 0.2543], ["H", 0.6667, 0.6667, 0.2543], ["H", 0.6667, 0.1667, 0.2543], ["H", 0.8333, 0.5, 0.2543], ["H", 0.0, 0.8333, 0.2543], ["H", 1.0, 0.3333, 0.2543], ["O", 0.8407, 0.2274, 0.6297], ["O", 0.5776, 0.6248, 0.7367], ["O", 0.8908, 0.9055, 0.7762], ["Ti", 0.1968, 0.6884, 0.6513], ["O", 0.5016, 0.9967, 0.9622], ["O", 0.8798, 0.2336, 0.9071], ["Ti", 0.0119, 0.3631, 0.6531], ["Ti", 0.4839, 0.1436, 0.948], ["O", 0.3779, 0.5746, 0.7032], ["Ti", 0.1896, 0.191, 0.7007], ["O", 0.2706, 0.8719, 0.7812], ["O", 0.8191, 0.676, 0.96], ["Ti", 0.6878, 0.1502, 0.8199], ["Ti", 0.185, 0.4625, 0.7109], ["O", 0.5313, 0.0212, 0.8408], ["O", 0.6593, 0.4466, 0.7808], ["O", 0.7554, 0.2993, 0.7413], ["Ti", 0.8408, 0.8441, 0.947], ["Ti", 0.4461, 0.941, 0.693], ["Ti", 0.8997, 0.3713, 0.8833], ["O", 0.3362, 0.1592, 0.6335], ["O", 0.6196, 0.5627, 0.8899], ["O", 0.8565, 0.058, 0.6753], ["Sr", 0.6676, 0.0167, 0.9254], ["O", 0.1139, 0.5746, 0.8021], ["Ti", 0.2117, 0.596, 0.8864], ["O", 0.1449, 0.7903, 0.9621], ["O", 0.1302, 0.3334, 0.9592], ["O", 0.7196, 0.857, 0.6306], ["O", 0.0611, 0.4818, 0.8595], ["O", 0.1023, 0.2924, 0.6922], ["Ti", 0.677, 0.746, 0.8866], ["O", 0.1068, 0.0422, 0.6774], ["Ti", 0.7052, 0.7744, 0.7582], ["O", 0.4198, 0.7539, 0.8066], ["O", 0.8669, 0.545, 0.831], ["O", 0.1319, 0.5255, 0.6791], ["O", 0.5832, 0.8411, 0.6985], ["O", 0.8489, 0.3163, 0.6779], ["O", 0.8491, 0.1281, 0.7374], ["O", 0.3095, 0.6523, 0.6281], ["O", 0.7965, 0.459, 0.8869], ["O", 0.3415, 0.7224, 0.8618], ["O", 0.6341, 0.3011, 0.9646], ["Ti", 0.6032, 0.297, 0.7594], ["Ti", 0.9248, 0.2922, 0.7591], ["Ti", 0.9563, 0.0379, 0.7499], ["O", 0.3363, 0.0147, 0.6808], ["O", 0.08, 0.7677, 0.6691], ["O", 0.024, 0.9744, 0.6285], ["Ti", 0.8782, 0.9337, 0.6526], ["O", 0.8206, 0.8704, 0.9091], ["Sr", 0.6708, 0.463, 0.9297], ["O", 0.8158, 0.7336, 0.86], ["O", 0.3356, 0.1593, 0.9606], ["O", 0.6593, 0.6926, 0.7951], ["O", 0.7424, 0.0385, 0.8102], ["O", 0.8414, 0.5422, 0.697], ["O", 0.6949, 0.8539, 0.9624], ["O", 0.0461, 0.4298, 0.7376], ["Ti", 0.7461, 0.3611, 0.7028], ["Ti", 0.488, 0.8394, 0.8406], ["O", 0.0586, 0.2231, 0.771], ["O", 0.35, 0.7798, 0.6731], ["Ti", 0.4606, 0.7359, 0.7306], ["O", 0.5771, 0.5132, 0.6788], ["O", 0.2994, 0.6311, 0.7518], ["O", 0.6353, 0.0872, 0.6912], ["O", 0.8394, 0.639, 0.6313], ["Sr", 0.5077, 0.6776, 0.6574], ["O", 0.3626, 0.2927, 0.6845], ["Ti", 0.3546, 0.0605, 0.7843], ["O", 0.8386, 0.191, 0.9621], ["Ti", 0.9581, 0.4581, 0.8235], ["O", 0.2208, 0.8527, 0.6279], ["O", 0.5837, 0.4681, 0.836], ["O", 0.6339, 0.3153, 0.6289], ["O", 0.8353, 0.7933, 0.6764], ["O", 0.3746, 0.4018, 0.7877], ["O", 0.0008, 0.4921, 0.963], ["Ti", 0.8918, 0.6697, 0.6676], ["O", 0.5963, 0.8481, 0.7573], ["O", 0.0407, 0.4894, 0.9131], ["O", 0.5445, 0.7467, 0.9137], ["O", 0.408, 0.8779, 0.7278], ["O", 0.5871, 0.3815, 0.726], ["Ti", 0.9836, 0.3295, 0.9426], ["O", 0.4888, 0.5221, 0.9577], ["Ti", 0.4854, 0.4607, 0.7117], ["Ti", 0.2106, 0.9859, 0.6545], ["O", 0.8637, 0.3206, 0.7939], ["O", 0.2918, 0.3511, 0.7316], ["O", 0.2953, 0.5136, 0.9059], ["O", 0.5532, 0.1605, 0.7915], ["O", 0.3977, 0.1789, 0.7544], ["Ti", 0.4943, 0.3425, 0.6531], ["O", 0.6001, 0.2828, 0.6771], ["O", 0.1208, 0.3228, 0.6318], ["O", 0.4796, 0.4621, 0.6288], ["O", 0.0261, 0.5153, 0.6318], ["O", 0.8195, 0.8997, 0.7263], ["Ti", 0.7465, 0.0078, 0.7053], ["O", 0.8191, 0.2804, 0.8474], ["O", 0.2296, 0.7364, 0.9096], ["O", 0.2322, 0.1139, 0.7952], ["O", 0.3128, 0.6553, 0.9599], ["O", 0.1279, 0.0868, 0.7356], ["O", 0.5546, 0.0359, 0.633], ["Sr", 0.8464, 0.9022, 0.8249], ["Ti", 0.2702, 0.7056, 0.7845], ["Ti", 0.74, 0.5485, 0.8594], ["O", 0.5472, 0.172, 0.9141], ["Ti", 0.2479, 0.251, 0.768], ["O", 0.9888, 0.9845, 0.9623], ["Ti", 0.1518, 0.658, 0.9434], ["Ti", 0.4169, 0.6043, 0.9348], ["O", 0.6358, 0.8294, 0.8564], ["Ti", 0.6774, 0.194, 0.6512], ["Ti", 0.558, 0.5057, 0.8008]]}, "definitions": "The barrier for holes is the channel's valence edge less the insulator's, and that for electrons is the insulator's conduction edge less the channel's. By our own rule, the glass's valence edge passes over one filled level for every 20 anions, which in oxides usually puts it 0.2 to 0.7 eV under the highest, and with nitrogen can put it further. Its conduction edge passes over up to as many empty levels that are spread over fewer than ten atoms.", "run_times": ["r²SCAN and HSE06 on the channel's crystal (4 atoms): 11 s on 16 vCPUs (Intel Xeon).", "melt, quench and vibrations of the glass with PET-MAD, 6 runs (104 atoms): 816 to 1,072 s each on 4 vCPUs (Intel Xeon).", "r²SCAN relaxation of the glass in the DFT code, 6 runs (104 atoms): 314 to 592 s each on 16 vCPUs (AMD EPYC, Intel Xeon).", "levels of the glass in the DFT code, once with HSE06 and twice with dielectric-dependent PBE0, 6 runs (104 atoms): 288 to 495 s each on 16 vCPUs (AMD EPYC).", "melt and quench of the insulator on the channel with PET-MAD, 10 runs (287 atoms): 1,360 to 2,589 s each on 16 vCPUs (AMD EPYC).", "r²SCAN relaxation of the stack in the DFT code, 10 runs (377 atoms): 445 to 1,117 s each on 16 vCPUs (AMD EPYC, Intel Xeon)."]}